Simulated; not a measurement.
{"formula": "Cu2ZnSiTe2S2", "space_group": "C2", "property": "point defect", "of": {"defect": "Te vacancy"}, "method": {"name": "DD-RSH-CAM supercell at one k-point, with the atoms held where r²SCAN left them after a search in PBEsol, and corrected for its size", "program": "VASP 6.6.1, with our DFT code for the band gap and the permittivities, and pydefect 0.10.1 for the correction", "known_error": "Seven anion vacancies' levels were 0.2 eV from measured ones on average."}, "notes": ["Charges from +2 to 0 were calculated, in a supercell of 48 atoms whose images lie 10.5 Å apart. There, at one mean-value k-point, away from Γ, VASP relaxed seven defect structures with PBEsol, and then, with r²SCAN, the best at each charge that the defect held. A relaxation stops, often at its first step in the second functional, once it is predicted to gain under 4 meV more in the first or 8 meV in the second, and that gain is counted. One that runs out of steps may have up to 50 meV left. The size correction (after Kumagai and Oba) uses a static permittivity of 10.8 to 11.4 by axis.", "Only the nearest neighbours are listed, so longer bonds may be left out.", "The remaining notes are on the crystal's structure and ground state.", "r²SCAN puts Cu's and Ag's filled d levels too high, so such a compound's gap is typically 0.6 to 1.1 eV too narrow, and can close."], "caution": "Some of these results are doubtful; see the notes after them.", "structure": {"cell": {"a": 12.405, "b": 5.602, "c": 5.575, "beta": 115.35}, "sites": [["Cu", "4c", 0.2496, 0, 0.3062], ["Zn", "2a", 0, 0.4745, 0], ["Si", "2b", 0, 0.0402, 0.5], ["Te", "4c", 0.1335, 0.7689, 0.871], ["S", "4c", 0.1192, 0.245, 0.383]], "relaxed_in": "r²SCAN", "starting_structure": "a calculated one from the Open Quantum Materials Database"}, "values": {"host_band_gap_eV": 2.12, "stable_charges": null, "transition_levels": [{"charges": "+2/0", "above_valence_band_eV": 0.32, "below_conduction_band_eV": 1.8}]}, "ground_state": {"method": "r²SCAN", "program": "our DFT code", "energy_above_hull_meV_per_atom": 54, "magnetic_order": "none"}, "notes_on_the_results": {"notes": ["VASP then ran DD-RSH-CAM on three of the defect's structures and on the perfect cell, with the atoms held. Those are the states that were stable in r²SCAN or might become so, and the hybrid hasn't tested any other charge. The valence-band top is the perfect cell's highest level, moved by r²SCAN's step from its k-point to the true top, and the gap of 2.1 eV is DD-RSH-CAM's by our DFT code. These values leave out spin–orbit coupling, which narrows the ground state's gap by 0.07 eV. DD-RSH-CAM's share of exact exchange falls from 100% at short range to 11% at long range, which is the inverse of the crystal's electronic permittivity, and is half way between at 0.4 Å. In our tests DD-RSH-CAM gives Cu₂O its measured gap, but makes those of CuCl, CuBr and CuI 0.5 to 0.8 eV too wide.", "The study in r²SCAN has these doubts. A separate search, for the crystal's doping limits, found this defect lower, with a formation energy at the valence-band top of 4.72 eV at a charge of −2. So which charges are stable isn't settled, nor is any level or energy that this undercuts. With the Fermi level at the conduction-band bottom, S on Te's site and a distant vacancy of S together cost 1.3 eV less, so there this vacancy may turn into such a pair. The hybrid ran only on its structures, so a level beside a charge of −2 isn't settled here either.", "As the Fermi level rises through the gap, the defect's charge seems to go from +2 to 0. (+2/0) lies 0.32 eV above the valence-band top and 1.80 eV below the conduction-band bottom. It takes more than one electron at once (negative U), and there the charge +1 lies 0.22 eV higher. No negative state was found to be stable in the gap.", "Counting from the valence-band top, the study from r²SCAN's energies, in HSE06's gap of 1.8 eV, has (+2/0) at 0.27 eV. That puts (+2/0) 1.51 eV below HSE06's conduction-band bottom.", "At a charge of +2, one Si atom nearby moves 1.0 Å away from the site, and then has 2 S at 2.12 to 2.15 Å and 1 Te at 2.48 Å. At a charge of 0, its nearest Si (at first 2.53 Å away) moves about 0.45 Å inwards, its 2 nearest Cu (at first 2.57 Å away) move about 0.45 Å outwards, and its nearest Zn (at first 2.65 Å away) moves about 0.5 Å outwards.", "No run was made at a negative charge, since the search stops where PBEsol shows no level of the defect's own for more electrons, so such a state isn't ruled out."]}, "run_times": {"this_property": ["Our DFT code, r²SCAN DFPT permittivity and Born charges with their ground state (8 atoms, 128 k-points, further k-points of its own for the field's response): 73 s on 16 vCPUs (AMD EPYC).", "Our DFT code, RPA@r²SCAN dielectric matrix at one q-point with its ground state (8 atoms, 4 k-points, 730 empty bands, 150 eV screening cutoff): 12 s on 16 vCPUs (AMD EPYC).", "Our DFT code, DD-RSH-CAM single point (8 atoms, 100 k-points): 1.9 min on 16 vCPUs (AMD EPYC).", "Our DFT code, DD-RSH-CAM's screened stand-in single point with band energies (8 atoms, 100 k-points, bands at 3 k-points): 2.5 min on 16 vCPUs (AMD EPYC).", "Our DFT code, r²SCAN single point (8 atoms, 48 k-points): 9 s on 4 vCPUs (Intel Xeon 6975P-C).", "Our DFT code, HSE06 single point with band energies (8 atoms, 100 k-points, bands at 3 k-points): 2.0 min on 16 vCPUs (AMD EPYC).", "Our DFT code, r²SCAN single point with band energies (8 atoms, 135 k-points, bands at 4 k-points): 13 s on 4 vCPUs (AMD EPYC).", "Our DFT code, r²SCAN DFPT Γ-point phonons, permittivity and Born charges with their ground state (8 atoms, 128 k-points, further k-points of its own for the field's response): 2.9 min on 4 vCPUs (AMD EPYC 9R45).", "pydefect, finite-size charge corrections, 8 runs: 2 to 3 s each on 4 vCPUs, summing to 17 s.", "Its runs, timed or not, include those on the perfect crystal, and the semilocal search for the defect's structures."]}}